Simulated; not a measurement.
{"formula": "CuSeO4·5H2O", "space_group": "P-1", "property": "surface energy and band edges", "of": {"face": "(0 1 -1)", "termination": "H (out of SeH), with OH (out of O2H) at 0.52 Å, O (out of OH) at 0.79 Å, H at 0.89 Å, H (out of OH) at 1.20 Å, O (out of O2H) at 1.39 Å, OH at 1.77 Å, Se (out of SeH) at 1.92 Å and H at 2.04 Å beneath it as cut"}, "method": {"name": "r²SCAN+rVV10 on a slab, with HSE06 for the band edges that are marked so", "program": "dft", "known_error": "Magnets with a gap are untested, and on ten faces of other crystals ionisation energies were on average 0.8 eV too low in r²SCAN and 0.4 eV off in HSE06, and up to 1.7 and 1.1 too low."}, "notes": ["The slab was started in the crystal's magnetic order, and no other was tried at the face.", "The band edges are the crystal's own, and leave out the face's states in the gap.", "Layers, chains or molecules can stay where the learned potential left them, with forces under the limit, so the outer atoms' moves are unsure.", "The moments are sizes, for each element's outermost atoms, however deep those lie. Each is within a sphere whose radius is about 0.4 of its atom's shortest bond, so a change in that bond at the face changes the value by that alone.", "The cut isn't flat, but goes round some atoms.", "The cut breaks 2.5 Cu–O (2.41 Å) bonds per nm², besides 5.1 H···O (1.74 to 1.76 Å) hydrogen bonds, for the two new faces together.", "The slab's atoms weren't shaken in DFT, so any distortion that orders the orbitals at the face may have been missed. In our tests with a U on six faces whose ions have a choice of orbitals, shaking lowered two surface energies, by 12 and 23%.", "The slab is bare and stoichiometric. A learned potential (PET-OMat) chose its cut and starting positions, from which r²SCAN+rVV10 relaxed it, with its middle held. A reconstruction may have been missed.", "The remaining notes are on the crystal's structure and ground state.", "Without a U, the gap in r²SCAN+rVV10 of a compound with moments on an open d shell can be several times too narrow.", "r²SCAN+rVV10 can choose the wrong magnetic order, or give one to a crystal that really has none."], "caution": "The crystal's structure or ground state is in some doubt; see the notes after the results.", "values": {"surface_energy_J_per_m2": 0.28, "ionisation_energy_eV": 6.09, "electron_affinity_eV": 4.48, "ionisation_energy_hse06_eV": 7.79, "electron_affinity_hse06_eV": 3.16, "gap_at_face_eV": 1.12, "filled_surface_states_above_valence_top_eV": 0.31, "empty_surface_states_below_conduction_bottom_eV": 0.19, "tensile_surface_stress_averaged_over_directions_N_per_m": 0.0, "outer_atoms_move_out_from_slab_middle_A": {"H": -0.04}, "moment_within_spheres_of_topmost_atoms_μB": {"Cu": 0.74}, "their_moment_within_spheres_in_the_crystal_μB": {"Cu": 0.76}}, "structure": {"cell": {"a": 6.063, "b": 6.101, "c": 10.633, "alpha": 77.19, "beta": 82, "gamma": 72.91}, "sites": [["Cu", "1a", 0, 0, 0], ["Cu", "1g", 0, 0.5, 0.5], ["H", "2i", 0.0762, 0.1883, 0.7041], ["H", "2i", 0.1281, 0.3024, 0.0851], ["H", "2i", 0.1475, 0.6377, 0.8886], ["H", "2i", 0.2279, 0.6067, 0.6477], ["H", "2i", 0.2273, 0.7802, 0.5116], ["H", "2i", 0.32, 0.1863, 0.8689], ["H", "2i", 0.3044, 0.9073, 0.3071], ["H", "2i", 0.3209, 0.177, 0.6245], ["H", "2i", 0.3412, 0.0871, 0.3805], ["H", "2i", 0.4182, 0.9032, 0.8891], ["Se", "2i", 0.3879, 0.5072, 0.2147], ["O", "2i", 0.0125, 0.727, 0.9366], ["O", "2i", 0.153, 0.2101, 0.6172], ["O", "2i", 0.1336, 0.6925, 0.5753], ["O", "2i", 0.2097, 0.7713, 0.1838], ["O", "2i", 0.2786, 0.0372, 0.889], ["O", "2i", 0.3346, 0.3821, 0.3648], ["O", "2i", 0.3439, 0.4657, 0.8004], ["O", "2i", 0.3729, 0.3437, 0.1134], ["O", "2i", 0.3762, 0.9187, 0.3813]], "relaxed_in": "r²SCAN+rVV10", "starting_structure": "a measured one from the Crystallography Open Database", "slab": {"atoms": 210, "thickness_A": 23.2, "surface_cell": {"a": 6.06, "b": 13.27, "gamma": 77.9}}}, "ground_state": {"method": "r²SCAN+rVV10", "program": "dft", "energy_above_hull_meV_per_atom": 0, "magnetic_order": "ferromagnetic", "kind_of_order_is_decided_in_this_method": false}, "notes_on_the_results": {"notes": ["Another cut of this face gives 0.31 J/m².", "The remaining notes are on the crystal's structure and ground state.", "The magnetic order is undecided, since the lowest states are too close to rank with confidence."]}, "run_times": {"this_property": ["The learned potential PET-OMat, first guess at the structure, which DFT may not use (42 atoms): 23 s on 4 vCPUs (AMD EPYC).", "The learned potential PET-OMat, screening and relaxations of candidate slabs, 4 runs: from 4.2 min (at most 96 atoms, 1 face) to 14 min (at most 200 atoms, 8 faces) on 16 vCPUs, summing to 41 min.", "r²SCAN+rVV10 relaxation in a fixed cell, 9 runs (spin-polarised, cell with vacuum): from 59 s (84 atoms, 6 k-points, 10 steps) to 3.8 min (168 atoms, 8 k-points, 9 steps) on 16 vCPUs, summing to 20 min.", "r²SCAN+rVV10 single point, 16 runs (spin-polarised): from 16 s (42 atoms, 48 k-points) to 2.8 min (210 atoms, 8 k-points, cell with vacuum) on 16 vCPUs, summing to 18 min.", "r²SCAN+rVV10 single point with band energies, 5 runs (spin-polarised): from 13 s (42 atoms, 24 k-points, bands at 1 k-point) to 4.2 min (210 atoms, 8 k-points, bands at 17 k-points, cell with vacuum) on 16 vCPUs, summing to 13 min.", "HSE06 single point with band energies (42 atoms, 24 k-points, bands at 6 k-points, spin-polarised): 61 s on 16 vCPUs (AMD EPYC).", "HSE06 single point, 4 runs (spin-polarised, cell with vacuum): from 1.9 min (126 atoms, 2 k-points) to 5.4 min (84 atoms, 6 k-points) on 16 vCPUs, summing to 12 min.", "Together these used 28 vCPU-hours.", "These runs were for 5 cuts of its faces together."]}}